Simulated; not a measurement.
{"formula": "Ca2Ir2Sn", "space_group": "Immm", "property": "Mössbauer parameters", "of": {"nucleus": "193Ir"}, "method": {"name": "r²SCAN", "program": "dft", "known_error": "These runs use's own PAW data, which differ from the ground state's."}, "notes": ["Spin–orbit coupling is left out, which can move the gradients at and beside Ir and Sn. In our tests it moved some heavy elements' by next to nothing, and Bi's in Bi₂Se₃ by over half."], "caution": "The crystal's structure or ground state is in some doubt; see the notes after the results.", "values": {"sites": {"Ir": {"isomer_shift_mm_per_s": 1.35, "quadrupole_splitting_mm_per_s": -3.19, "Vzz_1e21_V_per_m2": -20.7, "asymmetry": 0.05, "Vzz_axis": "along b (towards a neighbouring Ir)"}}}, "structure": {"cell": {"a": 4.206, "b": 5.828, "c": 9.043}, "sites": [["Ca", "4i", 0, 0, 0.295], ["Ir", "4g", 0, 0.2872, 0], ["Sn", "2b", 0, 0.5, 0.5]], "relaxed_in": "r²SCAN", "starting_structure": "a calculated one from the Alexandria database"}, "ground_state": {"method": "r²SCAN", "program": "dft", "energy_above_hull_meV_per_atom": 51, "magnetic_order": "none"}, "notes_on_the_results": {"notes": ["The parameters are for atoms at rest. Velocities are for the γ ray of 73 keV. The splitting has the sign of eQVzz, for the ground level's tabulated quadrupole moment Q of +751 mb (Stone, IAEA, INDC(NDS)-0833, 2021).", "By Löwdin's projections in the DFT code, Ir's d orbitals hold 8.18 electrons, and dxy + dx²−y² − (dxz + dyz)/2 − dz² is +0.28, with z along the axis of Vzz. These counts move charge from anions to cations, so they compare only between sites with like neighbours, and to about 0.03 electron. A positive imbalance makes Vzz more positive, but uneven p orbitals, which aren't counted, often outweigh it.", "The isomer shift is against Ir metal, from the density at the nucleus by a straight line that is fitted to the measured shifts of 7 sites. So few sites make the known error itself unsure, and five of them are complex ions, which we calculated in salts of our own choice.", "The remaining notes are on the crystal's structure and ground state.", "The crystal lies 51 meV per atom above another structure of this formula, one built by analogy with a form of Ca₂Ir₂Si, in space group C2/c."]}, "run_times": {"this_property": ["r²SCAN single point with electric field gradients (5 atoms, 3,645 k-points): 50 s on 4 vCPUs (Intel Xeon).", "r²SCAN single point with electric field gradients on a coarser k-mesh as a check (5 atoms, 1,728 k-points): 50 s on 4 vCPUs (Intel Xeon).", "r²SCAN single point (5 atoms, 864 k-points): 26 s on 4 vCPUs (Intel Xeon).", "Together these used 8.4 vCPU-minutes."]}}